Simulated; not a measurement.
{"formula": "Ga3AlN4", "space_group": "P-43m", "property": "band gap's change with temperature", "method": {"name": "the non-adiabatic theory of Allen, Heine and Cardona, with r²SCAN's electrons and harmonic phonons from displaced atoms in a supercell, and a learned potential's thermal expansion", "program": "VASP 6.6.1, with our DFT code for the Born charges, the electronic permittivity and the expansion's effect on the gap; UPET 0.3.1 for the learned potentials; phonopy 4.13.0 to test the phonons; and our own scripts for the force constants, the longest polar waves, Fröhlich's estimate and the expansion", "known_error": "In our tests on tetrahedral group IV, III–V and II–VI semiconductors, 12 slopes near 300 K were typically 12% off measurement, mostly too gentle, and 15 zero-point shifts 40% off (most against the values in Miglio et al., arXiv:2011.12765), mostly too large in size, but other crystals may err far more: in LiH the method missed nearly all of the gap's measured fall from 0 to 300 K."}, "notes": ["Each shift, and each change of the cell, is from the static crystal, whose atoms are at rest. A band edge's shift is positive upward in energy. The edges' wave vectors are the ground state's, and a real or warm crystal may order its valleys otherwise. Excitons, spin–orbit coupling and the phonons' anharmonicity are left out.", "The thermal expansion is by the quasi-harmonic approximation to first order, in the learned potential PET-OMAD, on a structure that the potential relaxed and DFT didn't. Its strains are put on the cell that is given, and DFT gives their effect on the gap.", "Such potentials' expansions are typically 10 to 20% off measurement, and sometimes far more.", "The phonons were calculated in one supercell, of 64 atoms and with one wave vector for its electrons, and interpolated to a mesh of 18×18×18, with a correction for longer polar waves.", "A broadening of the levels by 20 meV leaves the polar phonons' part of the slope unsure by about 20%, and usually too steep.", "The interpolation has the atoms' dipoles but not their quadrupoles, which overstates the piezoelectric coupling to sound, and can steepen the gap's fall by a few hundredths of a meV/K.", "Fröhlich's binding, αħω, is what the field of the polar phonons alone would give a carrier at its band edge, and is only for comparison. Its mass is the square of the mean of √m over directions and over the edge's bands, a polar phonon's energy from the edge.", "The gap at 300 K is the ground state's gap plus the shift, so it has that gap's error.", "The remaining notes are on the crystal's structure and ground state.", "The gap in r²SCAN is typically 20 to 30% too narrow, by our tests."], "structure": {"cell": {"a": 4.466}, "sites": [["Ga", "3c", 0, 0.5, 0.5], ["Al", "1a", 0, 0, 0], ["N", "4e", 0.2447, 0.2447, 0.2447]], "relaxed_in": "r²SCAN", "starting_structure": "a calculated one from the Open Quantum Materials Database"}, "values": {"slope_at_300_K_meV_per_K": -0.4, "zero_point_shift_meV": -287, "shift_at_300_K_meV": -347, "change_from_0_to_300_K_meV": -60, "band_gap_at_300_K_in_r²SCAN_eV": 2.47, "by_vibrations_at_a_fixed_lattice": {"slope_at_300_K_meV_per_K": -0.31, "zero_point_shift_meV": -230, "shift_at_300_K_meV": -279}, "by_thermal_expansion": {"slope_at_300_K_meV_per_K": -0.09, "zero_point_shift_meV": -57, "shift_at_300_K_meV": -68}, "valence_edge_at_a_fixed_lattice": {"at": "Γ", "slope_at_300_K_meV_per_K": 0.15, "zero_point_shift_meV": 132, "shift_at_300_K_meV": 157}, "conduction_edge_at_a_fixed_lattice": {"at": "Γ", "slope_at_300_K_meV_per_K": -0.16, "zero_point_shift_meV": -98, "shift_at_300_K_meV": -122}, "frohlich_coupling": {"hole": 1.2, "electron": 0.5}, "frohlich_binding_meV": {"hole": 112, "electron": 47}, "frohlich_mass_m_e": {"hole": 1.3, "electron": 0.23}, "mean_electronic_permittivity": 5.1, "mean_static_permittivity": 9.2, "mean_polar_phonon_meV": 96, "mean_phonon_meV": 56, "rms_displacement_along_one_axis_pm": {"N": {"0 K": 4.8, "300 K": 6.0}, "Al": {"0 K": 4.2, "300 K": 5.6}, "Ga": {"0 K": 3.5, "300 K": 5.6}}, "volume_change_in_a_learned_potential_percent": {"0 K": 0.78, "300 K": 0.94}}, "measured": ["Measured on AlGa3N4 (alloy, P63mc): band gap 3.95 eV (film, 106 nm, 300 K, spectroscopic ellipsometry)."], "ground_state": {"method": "r²SCAN", "program": "our DFT code", "energy_above_hull_meV_per_atom": 12, "band_gap_eV": 2.82, "magnetic_order": "none"}, "notes_on_the_results": {"notes": ["A second learned potential, PET-MAD, gives its own expansion, likewise of a structure that it relaxed, which moves the gap by −52 meV at 0 K and −63 meV at 300 K, with a slope of −0.080 meV/K.", "Halving that mesh moves the shifts at 0 and 300 K by 11 and 8 meV, and the slope by 0.02 meV/K.", "In VASP's runs for the vibrations, the gap between the wave vectors of the ground state's edges is 2.81 eV before any shift.", "The remaining notes are on the crystal's structure and ground state.", "Another structure of this formula, one from the Materials Project in space group Pm, lies 8 meV per atom below the crystal."]}, "run_times": {"this_property": ["Our DFT code, r²SCAN single point, 8 runs (8 atoms): from 6 s (256 k-points) to 7 s (500 k-points) on 4 vCPUs (AMD EPYC), summing to 50 s.", "Our DFT code, r²SCAN DFPT permittivity and Born charges with their ground state (8 atoms, 256 k-points, further k-points of its own for the field's response): 15 s on 4 vCPUs (AMD EPYC).", "The learned potential PET-OMAD, relaxation, and quasi-harmonic phonons in supercells (8-atom unit cell): 79 s on 4 vCPUs (AMD EPYC).", "Our DFT code, r²SCAN single point with band energies, 7 runs (8 atoms, 5×5×5 k-mesh, bands at 19 k-points): 6 s each on 4 vCPUs (AMD EPYC), summing to 42 s.", "The learned potential PET-MAD, relaxation, and quasi-harmonic phonons in supercells (8-atom unit cell): 1.8 min on 4 vCPUs (Intel Xeon)."]}}